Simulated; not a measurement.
{"formula": "MgCuAl2", "space_group": "Cmcm", "property": "shifts of the vibrations at Γ with pressure", "method": {"name": "harmonic modes at Γ, from force constants by perturbation theory in r²SCAN, in cells with 2% less and more volume, with the shape and atoms relaxed", "program": "The DFT code, with our own scripts for the modes and their slopes", "known_error": "In our only test on a metal, Sb, the slope was nearly twice the measured one, while in 14 insulators without moments, half of 62 measured slopes, all under 10 cm⁻¹ per GPa, were met within 0.4."}, "notes": ["A Grüneisen parameter is −d ln ν/d ln V, and a slope is that times the frequency over the bulk modulus, both at zero pressure and 0 K.", "In our tests, two codes' Grüneisen parameters differed by up to 0.15 for lines above 170 cm⁻¹, and mostly by up to 0.4 for those from 90 to 150, and none under 90 was compared. For a line near 90 cm⁻¹ that pressure softens fast, they were −5.9 and −4.4.", "In our tests on 20 non-magnetic metals in r²SCAN, 1.5 times the k-points along each axis changed the highest line's Grüneisen parameter by 3% or less in 18, and by 10 and 14% in the other two.", "The k-points can move a metal's low modes far: in our tests a denser mesh raised one by half in one metal, and made a large imaginary one real in another."], "caution": "Some of these results are doubtful; see the notes after them.", "structure": {"cell": {"a": 3.989, "b": 9.224, "c": 7.052}, "sites": [["Mg", "4c", 0, 0.0653, 0.25], ["Cu", "4c", 0, 0.7807, 0.25], ["Al", "8f", 0, 0.3548, 0.0554]], "relaxed_in": "r²SCAN", "starting_structure": "a measured one from the Crystallography Open Database"}, "values": {"highest_mode_slope_cm-1_per_GPa": 5.4, "highest_mode_gruneisen_parameter": 1.4, "least_gruneisen_parameter_of_modes_from_50_cm-1": 1.21, "modes": [{"frequency_cm-1": 129, "symmetry": "Ag", "allowed_in": "Raman", "gruneisen_parameter": 1.3, "slope_cm-1_per_GPa": 1.9, "kinetic_energy_and_motion": "Cu 82%"}, {"frequency_cm-1": 137, "symmetry": "B1u", "allowed_in": "infrared", "gruneisen_parameter": 1.8, "slope_cm-1_per_GPa": 2.8, "kinetic_energy_and_motion": "Mg 57%, Al 22%, Cu 21%"}, {"frequency_cm-1": 144, "symmetry": "B1g", "allowed_in": "Raman", "gruneisen_parameter": 1.4, "slope_cm-1_per_GPa": 2.3, "kinetic_energy_and_motion": "Cu 80%"}, {"frequency_cm-1": 156, "symmetry": "B3g", "allowed_in": "Raman", "gruneisen_parameter": 2.1, "slope_cm-1_per_GPa": 3.8, "kinetic_energy_and_motion": "Mg 93%"}, {"frequency_cm-1": 175, "symmetry": "B3g", "allowed_in": "Raman", "gruneisen_parameter": 1.44, "slope_cm-1_per_GPa": 2.9, "kinetic_energy_and_motion": "Cu 85%"}, {"frequency_cm-1": 185, "symmetry": "B1g", "allowed_in": "Raman", "gruneisen_parameter": 2.32, "slope_cm-1_per_GPa": 4.9, "kinetic_energy_and_motion": "Mg 92%"}, {"frequency_cm-1": 191, "symmetry": "B3u", "allowed_in": "infrared", "gruneisen_parameter": 2.32, "slope_cm-1_per_GPa": 5.1, "kinetic_energy_and_motion": "Mg 73%, Cu 27%"}, {"frequency_cm-1": 198, "symmetry": "B1u", "allowed_in": "infrared", "gruneisen_parameter": 1.21, "slope_cm-1_per_GPa": 2.8, "kinetic_energy_and_motion": "Al 78%, Mg 17%"}, {"frequency_cm-1": 209, "symmetry": "B2u", "allowed_in": "infrared", "gruneisen_parameter": 1.35, "slope_cm-1_per_GPa": 3.2, "kinetic_energy_and_motion": "Cu 52%, Al 46%"}, {"frequency_cm-1": 221, "symmetry": "Au", "allowed_in": "neither Raman nor infrared", "gruneisen_parameter": 1.68, "slope_cm-1_per_GPa": 4.3, "kinetic_energy_and_motion": "Al 100%"}, {"frequency_cm-1": 239, "symmetry": "Ag", "allowed_in": "Raman", "gruneisen_parameter": 1.88, "slope_cm-1_per_GPa": 5.2, "kinetic_energy_and_motion": "Mg 50%, Al 38%"}, {"frequency_cm-1": 262, "symmetry": "B3g", "allowed_in": "Raman", "gruneisen_parameter": 1.42, "slope_cm-1_per_GPa": 4.3, "kinetic_energy_and_motion": "Al 92%"}, {"frequency_cm-1": 269, "symmetry": "B2g", "allowed_in": "Raman", "gruneisen_parameter": 1.4, "slope_cm-1_per_GPa": 4.3, "kinetic_energy_and_motion": "Al 100%"}, {"frequency_cm-1": 271, "symmetry": "B3u", "allowed_in": "infrared", "gruneisen_parameter": 1.75, "slope_cm-1_per_GPa": 5.5, "kinetic_energy_and_motion": "Al 62%, Cu 28%"}, {"frequency_cm-1": 277, "symmetry": "B2u", "allowed_in": "infrared", "gruneisen_parameter": 1.68, "slope_cm-1_per_GPa": 5.3, "kinetic_energy_and_motion": "Mg 77%, Al 20%"}, {"frequency_cm-1": 278, "symmetry": "B1u", "allowed_in": "infrared", "gruneisen_parameter": 1.77, "slope_cm-1_per_GPa": 5.7, "kinetic_energy_and_motion": "Al 62%, Cu 29%"}, {"frequency_cm-1": 293, "symmetry": "B3g", "allowed_in": "Raman", "gruneisen_parameter": 2.09, "slope_cm-1_per_GPa": 7.0, "kinetic_energy_and_motion": "Al 91%"}, {"frequency_cm-1": 294, "symmetry": "B1g", "allowed_in": "Raman", "gruneisen_parameter": 1.5, "slope_cm-1_per_GPa": 5.1, "kinetic_energy_and_motion": "Al 80%, Cu 17%"}, {"frequency_cm-1": 310, "symmetry": "Ag", "allowed_in": "Raman", "gruneisen_parameter": 1.98, "slope_cm-1_per_GPa": 7.0, "kinetic_energy_and_motion": "Al 69%, Mg 30%"}, {"frequency_cm-1": 321, "symmetry": "B2u", "allowed_in": "infrared", "gruneisen_parameter": 1.47, "slope_cm-1_per_GPa": 5.4, "kinetic_energy_and_motion": "Al 96%"}, {"frequency_cm-1": 332, "symmetry": "Ag", "allowed_in": "Raman", "gruneisen_parameter": 1.4, "slope_cm-1_per_GPa": 5.4, "kinetic_energy_and_motion": "Al 90%"}], "bulk_modulus_GPa": 87, "percent_change_of_axes_for_1_percent_of_volume": {"a": 0.35, "b": 0.35, "c": 0.3}}, "ground_state": {"method": "r²SCAN", "program": "dft", "energy_above_hull_meV_per_atom": 0, "magnetic_order": "none"}, "notes_on_the_results": {"notes": ["If it's really a metal, free electrons largely hide the infrared lines.", "A separate calculation of its harmonic spectrum, by frozen waves, found no imaginary mode at its own wavevectors."]}, "run_times": {"this_property": ["r²SCAN relaxation in a fixed cell, 8 runs (8 atoms, 800 k-points): from 9 s (2 steps) to 18 s (4 steps) on 16 vCPUs (AMD EPYC), summing to 99 s.", "r²SCAN DFPT Γ-point phonons with their ground state, 3 runs (8 atoms, 800 k-points): 6.0 to 6.3 min each on 16 vCPUs (AMD EPYC), summing to 18 min.", "Together these used 5.3 vCPU-hours."]}}